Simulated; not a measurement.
{"formula": "TlNpS2F", "space_group": "P2_1/m", "property": "relaxed structure and formation energy", "method": {"name": "r²SCAN+rVV10", "program": "dft", "known_error": "On compounds of Pa to Cm in our tests, with or without rVV10, it missed over 50 measured formation enthalpies by 0.07 to 0.08 eV per atom and 147 volumes by 2.2% on average."}, "notes": ["A learned potential took the relaxation's first steps, and DFT finished it. No distortion of lower symmetry was looked for, except any that an order of spins or orbitals brings, so the crystal may be unstable against one.", "The hull is built from a list of measured and predicted phases of these elements, in the same method. Most of those were relaxed by a learned potential and then loosely by DFT, which in a few left the potential's cell as it was.", "In our tests the cohesive energies of Th to Cm missed by up to 1 eV per atom.", "Without spin–orbit coupling, which lowers free atoms of Tl, Pb, Bi and Po, the cohesive energy is too high.", "A label such as S1 counts that element's sites, in the structure's order.", "Our list of phases has no other structure of this formula, so none was compared.", "A partly filled 5f shell has several states in r²SCAN, and a calculation can end in one that is up to 0.1 eV per atom above the lowest, with another gap and another ranking of the magnetic orders.", "The moments on neptunium are the spins alone, without the orbital moment, which opposes the spin and is usually as large or larger. The real moments on neptunium, and their order, may be quite different, or they may vanish.", "Neptunium has no stable isotope, so this crystal is radioactive.", "r²SCAN+rVV10 can choose the wrong magnetic order, or give one to a crystal that really has none."], "caution": "Some of these results are doubtful; see the notes after them.", "values": {"formation_energy_eV_per_atom": -1.925, "energy_above_hull_meV_per_atom": 101, "cohesive_energy_eV_per_atom": 4.79, "band_gap_eV": 1.01, "gap_is_direct": false, "least_direct_gap_eV": 1.05, "density_g_per_cm3": 6.76, "volume_Å3_per_atom": 25.77, "magnetic_order": "ferromagnetic", "kind_of_order_is_decided_in_this_method": false, "net_moment_μB_per_formula_unit": 3.0, "dimensions_of_bonding": 3, "is_polar": false, "nearest_neighbours_Å": {"Np–F": 2.1, "Np–S": 2.67, "Tl–F": 2.84}, "neighbours": {"Tl": "2 F at 2.84 Å (90° apart) and 5 S (1 at 3.16, 2 at 3.26 and 2 at 3.32 Å)", "Np": "1 F at 2.10 Å and 5 S (2 at 2.67, 2 at 2.75 and 1 at 2.76 Å) [NpFS₅ octahedron, angles 84 to 98°]", "S1": "2 Np at 2.67 Å (98° apart) and 3 Tl (1 at 3.16 and 2 at 3.26 Å)", "S2": "3 Np (2 at 2.75 and 1 at 2.76 Å) and 2 Tl at 3.32 Å", "F": "1 Np at 2.10 Å and 2 Tl at 2.84 Å"}, "lowest_mixture_of_other_formulas": [{"formula": "Tl4NpS4", "space_group": "C2/m", "share_of_atoms": 0.45, "formation_energy_eV_per_atom": -0.96, "structure_is_from": "Alexandria"}, {"formula": "NpF3", "space_group": "P6_3cm", "share_of_atoms": 0.267, "formation_energy_eV_per_atom": -4.224, "structure_is_by_analogy": true}, {"formula": "NpS3", "space_group": "P2_1/m", "share_of_atoms": 0.183, "formation_energy_eV_per_atom": -1.421, "structure_is_by_analogy": true}, {"formula": "Np3S5", "space_group": "Pnma", "share_of_atoms": 0.1, "formation_energy_eV_per_atom": -2.07, "structure_is_from": "the Materials Project"}], "energy_above_that_mixture_meV_per_atom": 101}, "structure": {"cell": {"a": 7.798, "b": 4.025, "c": 8.568, "beta": 106.58}, "sites": [["Tl", "2e", 0.2298, 0.25, 0.311], ["Np", "2e", 0.3186, 0.25, 0.817], ["S", "2e", 0.6499, 0.25, 0.3776], ["S", "2e", 0.6826, 0.25, 0.9648], ["F", "2e", 0.0377, 0.25, 0.7366]], "relaxed_in": "r²SCAN+rVV10", "before_relaxation": {"source": "a calculated one from the Alexandria database", "space_group": "P2_1/m", "cell": {"a": 8.051, "b": 3.989, "c": 8.733, "beta": 105.63}, "sites": [["Tl", "2e", 0.2463, 0.25, 0.3202], ["Np", "2e", 0.3203, 0.25, 0.8281], ["S", "2e", 0.6527, 0.25, 0.366], ["S", "2e", 0.668, 0.25, 0.9573], ["F", "2e", 0.0493, 0.25, 0.759]]}}, "notes_on_the_results": {"notes": ["Through its 5 S and 2 F, Tl shares faces with 2 Tl, edges with 2 Tl and 4 Np, and corners with 6 Np. Through its 5 S and 1 F, Np shares edges with 4 Tl and 4 Np, and corners with 6 Tl.", "The formation energy is relative to hcp Tl, α-Np, orthorhombic S₈ and F₂ molecules.", "The magnetic order is undecided, since the states that were compared may fill their orbitals differently.", "The band gap is indirect, from the zone-boundary point k = (0.5, 0, −0.5) to a point near k = (0.46, 0.3, 0). Both edges of the gap belong to the majority spin. The least direct gap within one spin lies at the zone-boundary point k = (0, 0.5, 0). r²SCAN puts the filled 5f levels of neptunium too high and the empty ones too low, so the real gap may be much wider than r²SCAN's. The calculation leaves out spin–orbit coupling, which may narrow its gap. In our tests on 202 insulators with thallium, it took 0.15 eV off the gap in the median, and up to 1.0. Here k is in the reciprocal axes of the conventional cell.", "Its bands and formation energy have no values with spin–orbit coupling, since the further runs for that didn't find the crystal's gap again, even without the coupling. In r²SCAN+rVV10 their gaps are 0.87 eV with it and none without it, on their own k-mesh."]}, "run_times": {"relaxation_and_ground_state": ["The learned potential PET-OMat, first guess at the structure, which DFT may not use (10 atoms): 9 s on 4 vCPUs (AMD EPYC).", "r²SCAN+rVV10 single point, 8 runs (10 atoms): from 21 s (36 k-points, spin-polarised, light settings) to 85 s (64 k-points, spin-polarised, light settings) on 4 vCPUs, summing to 6.8 min.", "r²SCAN+rVV10 single point, 11 runs (spin-polarised): from 24 s (10 atoms, 72 k-points, light settings) to 5.0 min (20 atoms, 80 k-points) on 16 vCPUs, summing to 16 min.", "r²SCAN+rVV10 relaxation, with its SCF unconverged, 2 runs (10 atoms, 150 k-points, spin-polarised): 2.2 min and 2.6 min (1 step) on 16 vCPUs (Intel Xeon).", "r²SCAN+rVV10 relaxation, 5 runs (spin-polarised): from 3.0 min (20 atoms, 80 k-points, 2 steps) to 26 min (10 atoms, 150 k-points, 17 steps) on 16 vCPUs (Intel Xeon), summing to 48 min.", "r²SCAN+rVV10 relaxation (20 atoms, 80 k-points, spin-polarised, 2 steps): 2.1 min on 32 vCPUs (AMD EPYC).", "r²SCAN+rVV10 single point with band energies, 2 runs (10 atoms, 150 k-points, spin-polarised): 3.0 min (bands at 100 k-points) and 4.7 min (bands at 85 k-points) on 16 vCPUs.", "r²SCAN+rVV10 single point with band energies (10 atoms, 30 k-points, bands at 16 k-points, spin-polarised): 1.8 min on 4 vCPUs (Intel Xeon).", "r²SCAN+rVV10+SOC single point with band energies, 2 runs (10 atoms, 30 k-points): 6.5 min (bands at 16 k-points) and 8.8 min (with a search for the band edges over many further k-points) on 16 vCPUs (AMD EPYC).", "Together these used 26 vCPU-hours."]}}